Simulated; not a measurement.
{"film": "amorphous Ga–Zn oxide (Ga:Zn = 2:1)", "defect": "one added Cl", "series": "Added Cl atoms in amorphous Ga–Zn oxide (Ga:Zn = 2:1), from site to site", "method": "Plane-wave PAW DFT in our DFT code, at the one k-point (¼, ¼, ¼) and at the film's own fixed lattice. r²SCAN found the structures, with the middle of a smooth cutoff at 330 eV in the searches and then at 540 eV. HSE06, DD-PBE0 and HISS are single points at those structures, at 510 eV. DD-PBE0 has 1/ε∞ = 0.313 of exact exchange, by the film's calculated ε∞, and HISS is a double range-separated hybrid. An even number of electrons was relaxed without spin, and then tested for a lower magnetic state in r²SCAN, but not in the hybrids. \"HSE06, relaxed\" is no single point, but has each structure converged again in HSE06. At each charge DFT relaxed starting structures about the site. Where a first round of those gave a form of the wanted sort, with an even number of electrons, a learned potential proposed more. The lowest form of that sort was taken, which needn't be the lowest in the cell. Where hops were searched, it then settled, step by step, into any lower minimum that it reaches with its charge kept, either over less than 0.2 eV or, if that minimum is no hop away, by a way no higher than its lowest hop. The film wasn't annealed about it. Only the ion Cl⁻ was searched, between the film's atoms or in the place of an O that it pushes out. The first starts lay within about 3.5 Å of the chosen O, and were followed wherever they relaxed to. A formation energy has the Fermi level at the same method's conduction edge, counts Cl from ½Cl₂ at rest, and has Kumagai and Oba's correction for a charge's images. The edges are from a 2×2×2 mesh through Γ. Electrons that spread over more than a quarter of the atoms are the band's, and give no value. Atoms' charges and spins, lengths and harmonic wavenumbers are r²SCAN's, the last with all but the defect's own atoms held. A free energy adds the ideal gases, those atoms' modes and an O₂'s spin states, less the chosen O's three modes for each O of the film that those atoms include or replace, and no other change in the film's vibrations or edges. To see whether the glass itself had relaxed, each of r²SCAN's forms was undone and relaxed, which can miss a gain. A form one hop away wasn't, and may include one. It's the end of a hop that was recorded, and others may end lower. In, Ga and Zn count as bonded to O, F or N within 2.65, 2.35 and 2.5 Å, and to Cl within 0.35 more. Two anions are bonded within 2.1 Å, or 2.3 with Cl. A metal's count of O leaves out an added O₂. Its bond to O is broken or made if it passes that length by 0.15 Å on both sides. Coordinates are in Å from the middle of the defect's anions, or from the O that has most of a lone hole, as are a form's distances to the chosen site and to other forms. The film's change leaves out any atom that is added or taken out, with its bonds.", "film's_making": "The film is modelled by 8 cubic, periodic and stoichiometric cells of 168 atoms, with no surface and no hydrogen of their own. A learned potential cooled each from a melt, at 10 K/ps from 1,900 to 700 K, at no pressure. r²SCAN relaxed the cells to zero pressure, though a cube keeps a shear stress of about 1 GPa, and aged them: it put a vacancy (neutral, and +2) or a proton at each O, or a hydride beside each metal atom, relaxed, undid that and relaxed again, and kept any form that was over 0.04 eV lower with no O–O or metal–metal bond. A wider search can still find lower ones. A sputtered or ALD film isn't made so, and its structure may differ.", "known_errors": "At 30 sites of ten such defects in three compositions, r²SCAN's search was repeated with up to twice the starts and other random shakes. Of their 55 forms, 51 kept their energy within 0.05 eV. The other four differed by 0.3 to 0.5 eV (20 to 35% of r²SCAN's mean gap), two each way, so a search can miss a lower form. In cells four times as large, relaxed again in r²SCAN at the lower cutoff and with no new search, 55 formation energies moved by 0.13 eV, and 39 levels by 0.12 (root mean squares; both about 9% of that gap). Those of charged added O, of two holes and of two trapped electrons moved by up to 0.5. At the same structures, 16 r²SCAN levels differed in VASP by 0.04 eV, and 47 formation energies by 0.08 (root mean squares; 3 and 6% of that gap).", "lab_check": "No energy or level of this defect in an amorphous film was compared with a measurement, so those and their trends with composition are unchecked. In crystals, the enthalpies of making ZnCl₂, GaCl₃ and InCl₃ from their metals' oxides and Cl₂, with O₂ given off, were compared with measured ones, at 298 K and with r²SCAN's harmonic modes. HSE06's were 0.06 eV off for each Cl (a root mean square; 25% of these small enthalpies), within our bar of 0.2 eV, r²SCAN's 28%, DD-PBE0's 24% and HISS's 9%. HSE06's changes between metals were off by 12% of the measured changes, within our bar of 50%. None has dispersion, which would lower these open crystals, so errors may cancel there. HSE06's gap of amorphous InGaZnO₄ is 21% under measured ones, and DD-PBE0's and HISS's are 8 to 9% over.", "cell": {"atoms": "Ga48 Zn24 O96", "side_Å": 12.9, "film's_density_g/cm³": 5.08}, "site": "cell 7, site 112, an O that was chosen at random, apart from its cell's others", "cell's_gap_eV": {"r²SCAN": 1.65, "HSE06": 2.89, "DD-PBE0": 4.23, "HISS": 3.79, "HSE06, relaxed": 2.83}, "calculated_static_permittivity_in_the_correction": 10.4, "charges": [{"charge": "−1", "starting_structures": "45", "it_is": "a chloride ion", "its_anions": [{"atom": "Cl", "its_metals_(and_how_many_O_each_has)": "Zn at 2.31 Å (3 O), Zn at 2.40 Å (3 O)", "Bader_charge_e": -0.64}], "from_the_chosen_site_Å": 4.87, "film's_change": {"furthest_move": "Zn by 0.88 Å", "move_over_0.5_Å": "2 Zn and 2 O", "bonds_broken": "2 Zn–O", "bonds_made": "2 Zn–O"}, "atoms_within_3.5_Å_xyz": "Cl 0.00 0.00 0.00; Zn 0.02 1.81 -1.43; Zn 1.65 -0.44 -1.69; O 1.95 1.53 -1.44; O -1.37 -2.28 -1.11; O -1.03 -1.98 1.85; O 1.63 1.83 1.92; Zn -0.40 -3.07 0.43; O -1.61 1.42 -2.33; O 1.96 -1.57 1.96; Ga 2.51 1.94 0.31; O -1.39 2.48 1.88; Ga -2.99 -1.62 -0.56; O -3.43 0.13 -0.37; Ga 0.20 -1.52 3.11", "its_own_atoms'_wavenumbers_cm⁻¹": [291, 164, 160], "formation_energy_eV": {"r²SCAN": -1.39, "HSE06": -1.35, "DD-PBE0": -2.03, "HISS": -1.99, "HSE06, relaxed": -1.33}, "of_which_the_images'_correction_in_r²SCAN_eV": 0.11, "to_add_for_a_free_energy_eV": {"against": "1 bar of Cl₂", "100 °C": 0.34}}], "notes": ["At charge −1, this is the form into which it settled while its hops were searched, 0.09 eV under the first search's lowest in r²SCAN."], "note_on_the_runs": "A run of rough relaxations has up to four, with the time of all and the steps of the longest.", "run_times": ["rough r²SCAN relaxations of a search, in our DFT code, 14 runs (168 to 169 atoms): 79 to 1,140 s each on 4 vCPUs (AMD EPYC, AMD EPYC 9755, Intel Xeon).", "relaxations with a learned potential, and not DFT (169 atoms): 7 s on one shared H100.", "r²SCAN relaxation and single point, in our DFT code, 2 runs (169 atoms): 202 to 312 s each on 8 vCPUs (AMD EPYC, AMD EPYC 9755).", "single points in HSE06, DD-PBE0, HISS, with the search for lower states, in our DFT code, 2 runs (169 atoms): 39 to 40 s each on one H100.", "HSE06 relaxation and single point, in our DFT code, 2 runs (169 atoms): 21 to 29 s each on one H100.", "r²SCAN force constants by finite differences, in our DFT code, 3 runs (168 to 169 atoms): 255 to 420 s each on 8 vCPUs (AMD EPYC 9755, Intel Xeon).", "the molecule Cl₂ in each method, with its modes, in our DFT code (2 atoms): 270 s on 8 vCPUs (Intel Xeon).", "rough r²SCAN relaxations of a search, in our DFT code (168 atoms): 8 s on one H200.", "r²SCAN relaxation and single point, in our DFT code (168 atoms): 11 s on one H200.", "single points in HSE06, DD-PBE0, HISS, with the search for lower states, in our DFT code (168 atoms): 35 s on one H200.", "HSE06 relaxation and single point, in our DFT code (168 atoms): 19 s on one H200.", "single points in r²SCAN, HSE06, DD-PBE0, HISS, with the search for lower states, in our DFT code (168 atoms): 110 s on one H200.", "single points in HSE06, with the search for lower states, in our DFT code (168 atoms): 32 s on one H200."]}